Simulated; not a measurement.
{"formula": "La2MgCoTe", "space_group": "P4/mmm", "property": "orbital make-up of the electronic states", "method": {"name": "r²SCAN+rVV10, with Löwdin's projections of the states", "program": "our DFT code", "known_error": "In our tests on 61 crystals, our DFT code and VASP agreed within 0.05 eV on a centre and 1 point on a share nine times in ten, but another choice of orbitals often changes a share by 10 to 60% of itself, and typically moves a centre by 0.1 eV, or by 0.3 for an early metal's d and 0.7 for a metal's p."}, "notes": ["Our DFT code projects the states on free atoms' orbitals, made orthogonal by Löwdin's method, and our own script averages over energy, so counts and shares are approximate.", "A shell's centre is the mean energy of the middle 80% of its filled states, over all its element's atoms, and its marks are the means around their 10% and 90% points. Its count includes its share of the bonds, so a formally empty shell has one too.", "Energies are from the Fermi level, and states are counted down to −12 eV, or −17 for La 5d, Te 5s and Te 5p. A shell may have gaps between its marks, so its centre is a mean and needn't be a level. Weight in a distant band can pull a mark far out, and the centre too.", "Densities of states are of both spins, and are converged to about 5%, except beside narrow peaks and in dips. Those at the Fermi level are averaged over about 0.1 eV, so beside a steep edge they take in its tail.", "The rest of the states lies in shells that aren't named, such as most elements' outer s, or in no orbital, as between the atoms. Most metals' empty p shells aren't projected on, so their neighbours' counts and shares take in part of that weight.", "The d shell of La is wide enough to take in part of the neighbours' states, so its weight in the filled states and at the Fermi level can be too high.", "The f shell of La is empty in the free atom, so its count is mixed in from other states, and its weight in the filled states and at the Fermi level depends much on the projection.", "These states are calculated without spin–orbit coupling, which would split Te 5p.", "The remaining notes are on the crystal's structure and ground state.", "r²SCAN puts the magnetic metals Cr, Fe and Co too low in energy beside many of their compounds, so this crystal's energy above the hull may be too high."], "structure": {"cell": {"a": 5.143, "c": 4.96}, "sites": [["La", "2e", 0, 0.5, 0.5], ["Mg", "1a", 0, 0, 0], ["Co", "1b", 0, 0, 0.5], ["Te", "1c", 0.5, 0.5, 0]], "relaxed_in": "r²SCAN+rVV10", "starting_structure": "a calculated one from the Alexandria database"}, "values": {"filled_shells": {"La 5d": {"electrons_per_atom": 2.5, "centre_eV": -2.47, "lower_mark_eV": -4.7, "upper_mark_eV": -0.5}, "La 4f": {"electrons_per_atom": 0.3, "centre_eV": -1.6, "lower_mark_eV": -3.0, "upper_mark_eV": -0.4}, "Co 3d": {"electrons_per_atom": 8.0, "centre_eV": -2.1, "lower_mark_eV": -2.8, "upper_mark_eV": -1.4}, "Te 5s": {"electrons_per_atom": 1.7, "centre_eV": -12.01, "lower_mark_eV": -12.1, "upper_mark_eV": -11.7}, "Te 5p": {"electrons_per_atom": 4.6, "centre_eV": -3.77, "lower_mark_eV": -4.7, "upper_mark_eV": -2.3}}, "states_at_the_fermi_level_per_eV_per_atom": 0.45, "mean_states_per_eV_per_atom_in_ranges_from_the_fermi_level": {"−1.5 to 0 eV": 0.48, "−0.3 to 0 eV": 0.42, "0 to 0.3 eV": 0.5, "0 to 1.5 eV": 0.77}, "shares_at_the_fermi_level_percent": {"La 5d": 55, "Co 3d": 11, "La 4f": 9, "Te 5p": 2, "Te 5s": 1, "the rest": 23}, "states_at_the_fermi_level_per_eV_per_atom_of_its_element": {"La 5d": 0.62, "La 4f": 0.099, "Co 3d": 0.24, "Te 5s": 0.011, "Te 5p": 0.053}}, "ground_state": {"method": "r²SCAN+rVV10", "program": "our DFT code", "energy_above_hull_meV_per_atom": 134, "magnetic_order": "none"}, "notes_on_the_results": {"notes": ["Within 1.5 eV of the Fermi level the density of states, per eV and atom and averaged over about 0.1 eV, is highest (1.32) at +1.40 eV. Within 1.5 eV of the Fermi level it is lowest (0.22) at −0.45 eV."]}, "run_times": {"this_property": ["Our DFT code, r²SCAN+rVV10 single point with density of states (5 atoms, 7×7×7 k-mesh, 13×13×13 k-mesh for the density of states): 34 s on 4 vCPUs (AMD EPYC)."]}}